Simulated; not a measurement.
{"formula": "Na4WO5", "space_group": "P-1", "property": "relaxed structure and formation energy", "method": {"name": "r²SCAN", "program": "our DFT code", "known_error": "On oxides and halides in our tests, it missed measured formation enthalpies by 0.07 eV per atom and volumes by 1% on average. Its competing phases and elements may have used one too. Put on one zero, their energies agreed within 0.13 meV per atom in nine of ten, but about one magnetic run in fifty ended in another state."}, "notes": ["A learned potential took the relaxation's first steps, and DFT finished it. No distortion of lower symmetry was looked for, except any that an order of spins or orbitals brings, so the crystal may be unstable against one.", "The values with spin–orbit coupling rest on a further run, with no atom moved. All the others leave it out.", "The hull is built from a list of measured and predicted phases of these elements, in the same method. Most of those were relaxed by a learned potential and then loosely by DFT, which in a few left the potential's cell as it was.", "In our tests the cohesive energies of 22 transition metals missed by 0.4 eV per atom on average, and a compound carries its elements' errors in proportion.", "A label such as Na1 counts that element's sites, in the structure's order.", "The formation energy is relative to bcc Na, bcc W and O₂ molecules.", "In a wide-gap oxide of Ti, V, Nb, Ta, Mo or W, the gap in r²SCAN is typically 0 to 15% below the measured edge of absorption, by our tests."], "values": {"formation_energy_eV_per_atom": -2.176, "energy_above_hull_meV_per_atom": 0, "cohesive_energy_eV_per_atom": 4.82, "band_gap_eV": 3.93, "gap_is_direct": false, "least_direct_gap_eV": 3.94, "density_g_per_cm3": 4.98, "volume_Å3_per_atom": 11.87, "magnetic_order": "none", "formation_energy_with_spin_orbit_eV_per_atom": -2.17, "band_gap_with_spin_orbit_eV": 3.86, "least_direct_gap_with_spin_orbit_eV": 3.87, "dimensions_of_bonding": 3, "is_polar": false, "nearest_neighbours_Å": {"W–O": 1.85, "Na–O": 2.27}, "neighbours": {"Na1": "6 O (2 at 2.29, 2 at 2.33 and 2 at 2.35 Å) [NaO₆ octahedron, angles 74 to 106°]", "Na2": "6 O (2 at 2.27, 2 at 2.29 and 2 at 2.73 Å) [NaO₆ octahedron, uneven bonds, angles 72 to 108°]", "Na3": "6 O at 2.30 to 2.53 Å [NaO₆ octahedron, angles 72 to 100°]", "Na4": "6 O at 2.29 to 2.45 Å [NaO₆ octahedron, angles 71 to 101°]", "Na5": "6 O at 2.29 to 2.72 Å [NaO₆ octahedron, uneven bonds, angles 70 to 100°]", "W": "6 O at 1.85 to 2.09 Å [WO₆ octahedron, uneven bonds, angles 76 to 100°]", "O1, O3 and O4": "1 W at 1.87 to 1.91 Å and 5 Na at 2.27 to 2.72 Å", "O2": "1 W at 1.85 Å and 5 Na (4 at 2.30 to 2.38 and 1 at 2.73 Å)", "O5": "2 W at 2.07 and 2.09 Å and 4 Na at 2.29 to 2.58 Å"}, "shortest_distances_of_other_pairs_Å": {"Na–Na": 3.08, "Na–W": 3.15, "W–W": 3.29}, "lowest_mixture_of_other_formulas": [{"formula": "Na2WO4", "space_group": "Fd-3m", "share_of_atoms": 0.7, "formation_energy_eV_per_atom": -2.339, "structure_is_from": "the Materials Project"}, {"formula": "Na2O", "space_group": "Fm-3m", "share_of_atoms": 0.3, "formation_energy_eV_per_atom": -1.356, "structure_is_from": "the Materials Project"}], "energy_above_that_mixture_meV_per_atom": -131}, "structure": {"cell": {"a": 5.635, "b": 5.657, "c": 8.425, "alpha": 101.3, "beta": 109.23, "gamma": 102.13}, "sites": [["Na", "1a", 0, 0, 0], ["Na", "1g", 0, 0.5, 0.5], ["Na", "2i", 0.1947, 0.4873, 0.9042], ["Na", "2i", 0.1977, 0.0019, 0.3974], ["Na", "2i", 0.378, 0.49, 0.2918], ["W", "2i", 0.3974, 0.9978, 0.793], ["O", "2i", 0.0642, 0.7796, 0.7585], ["O", "2i", 0.2402, 0.2107, 0.6841], ["O", "2i", 0.2602, 0.7864, 0.1563], ["O", "2i", 0.4076, 0.7802, 0.5995], ["O", "2i", 0.4222, 0.1923, 0.0363]], "relaxed_in": "r²SCAN", "before_relaxation": {"source": "a calculated one from the Materials Project", "space_group": "P-1", "cell": {"a": 5.623, "b": 5.646, "c": 8.416, "alpha": 101.42, "beta": 109.17, "gamma": 102.05}, "sites": [["Na", "1a", 0, 0, 0], ["Na", "1g", 0, 0.5, 0.5], ["Na", "2i", 0.1934, 0.4865, 0.9039], ["Na", "2i", 0.1966, 0.0015, 0.3973], ["Na", "2i", 0.3785, 0.4913, 0.2927], ["W", "2i", 0.3977, 0.9969, 0.7926], ["O", "2i", 0.0628, 0.7785, 0.7583], ["O", "2i", 0.2394, 0.2115, 0.6831], ["O", "2i", 0.2584, 0.786, 0.1561], ["O", "2i", 0.4074, 0.7786, 0.5973], ["O", "2i", 0.4222, 0.1937, 0.037]]}}, "notes_on_the_results": {"notes": ["Through its 6 O, each Na shares edges with 8 to 10 Na and 2 to 4 W, and corners with 3 to 6 Na (Na–O–Na 160 to 163°) and 0 to 3 W. Through its 6 O, W shares edges with 11 Na and 1 W, and corners with 6 Na.", "An estimate puts this formula's other structure higher. It rests on a stored DFT result in VASP's r²SCAN+rVV10, shifted by a fit to the scale of our DFT code's r²SCAN. Only the shift depends on a structure that a learned potential relaxed. The nearest is in space group I4, and is estimated to lie about 25 meV per atom higher.", "The relaxed crystal is itself among the listed phases, one from the Materials Project, and the Materials Project or the COD lists a sample in its space group.", "No moments survive from a start with parallel spins.", "The band gap is indirect, from a point near k = (0.32, −0.55, 0.21) to a point near k = (0.3, 0.42, −0.17). The least direct gap lies at a point near k = (−0.29, 0.54, 0.15). Here k is in the reciprocal axes of the conventional cell."]}, "run_times": {"relaxation_and_ground_state": ["The learned potential PET-MAD, first guess at the structure, which DFT may not use (20 atoms): 10 s on 4 vCPUs (AMD EPYC).", "Our DFT code, r²SCAN single point, 3 runs (20 atoms): from 4 s (36 k-points) to 12 s (48 k-points, spin-polarised) on 16 vCPUs (AMD EPYC), summing to 24 s.", "Our DFT code, r²SCAN relaxation (20 atoms, 48 k-points, 6 steps): 7 s on 16 vCPUs (AMD EPYC).", "Our DFT code, r²SCAN single point with band energies (20 atoms, 48 k-points, bands at 154 k-points): 3 s on one H100 GPU.", "Our DFT code, r²SCAN single point with band energies, 2 runs (20 atoms, 48 k-points): 9 s (bands at 46 k-points) and 9 s (bands at 30 k-points) on 16 vCPUs.", "Our DFT code, r²SCAN+SOC single point with band energies (20 atoms, 36 k-points, bands at 17 k-points): 17 s on 16 vCPUs (AMD EPYC).", "Together these used 18 vCPU-minutes and 3 s of an H100."]}}